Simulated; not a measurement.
{"formula": "Ni2AlSi", "space_group": "P2_1", "property": "optical response and colour of a metal", "method": {"name": "r²SCAN", "program": "dft", "known_error": "In our tests on 21 metals, its reflectance near 633 nm missed the measured one by 4 percentage points in the median, but by 19 to 28 in copper, TiN and AuAl₂, and in an earlier test by 38 in VN."}, "notes": ["The spectrum is that of independent particles, without local fields or spin–orbit coupling. The free electrons' damping isn't calculated, but taken as 0.1 eV. The transitions between bands are smeared by 0.1 eV, and their lifetimes, which would smooth peaks and dips, are left out.", "A reflectance is a flat surface's at normal incidence, and the colour is that of its mirror reflection in daylight. They and ε are means over polarisations. The film is free-standing and has that mean ε, and the sunlight is AM1.5G. The sphere is far smaller than the wavelength, and a value for a range is a mean over photon energy.", "The lowest plasmon is taken as the first energy at which ε₁ rises through zero with an ε₂ under 2, or under 5 if that zero is sharp. The strongest peak of energy loss can lie far higher. Over 8 eV ε₁ often grazes zero, so the plasmon can be many eV wide, and another zero could have counted. Its energy hasn't been tested against measurement."], "structure": {"cell": {"a": 4.476, "b": 4.536, "c": 4.517, "beta": 91.87}, "sites": [["Ni", "2a", 0.0953, 0, 0.159], ["Ni", "2a", 0.3871, 0.7897, 0.6408], ["Al", "2a", 0.406, 0.2914, 0.847], ["Si", "2a", 0.1012, 0.4876, 0.3396]], "relaxed_in": "r²SCAN", "starting_structure": "a calculated one from the Materials Project"}, "values": {"unscreened_plasma_energy_of_free_electrons_eV": 4.2, "least_unscreened_plasma_energy_over_polarisations_eV": 4.0, "polarisation_of_plasmon_and_onset": "none, as they are those of the mean ε", "lowest_plasmon_eV": 20.34, "interband_onset_eV": null, "reflectance_percent": {"450 nm": 53, "550 nm": 53, "633 nm": 51, "650 nm": 51}, "permittivity_at_633_nm": {"ε1": 9.4, "ε2": 23}, "interband_ε2": {"0.5 eV": 23, "0.75 eV": 15, "1 eV": 13, "1.25 eV": 17, "1.5 eV": 23, "2 eV": 23, "3 eV": 14, "5 eV": 11}, "colour_CIELAB": {"L*": 78, "a*": -1, "b*": 0, "C*": 1}, "sunlight_absorbed_by_an_opaque_piece_percent": 48, "daylight_through_a_10_nm_film_percent": 19, "width_of_hyperbolic_range_eV": 0.0, "absorption_of_a_small_sphere_in_water_um2_per_um3": {"400 to 700 nm": 13, "700 to 1350 nm": 4.5}, "mean_interband_ε2_from_800_to_2500_nm": 18}, "ground_state": {"method": "r²SCAN", "program": "dft", "energy_above_hull_meV_per_atom": 12, "magnetic_order": "none"}, "notes_on_the_results": {"notes": ["The free electrons' plasma energy is 4.20 eV (4.3 at 28° from c, 4.3 along b and 4.0 at 30° from a). The mean ε₁ first rises through zero at 0.88 eV, but with an ε₂ of 16 that is too damped to count as a plasmon. The lowest zero that is sharp, or has little loss, is the plasmon at 20.34 eV.", "Up to 8 eV, the mean ε₂ of the transitions between bands has local peaks of 24 at 2.1 eV and 13 at 5.8 eV. It is already over 1 at 0.3 eV, the lowest energy that is looked at, so no onset is given. A clear window, in which it stays under 1 just above the plasmon, is looked for only where the plasmon lies under 5 eV.", "At 633 nm, depending on the polarisation, the reflectance runs from 48 to 53%, a contrast of 5 points.", "The absorption of a small sphere of it in water has no strong, clear peak between 0.5 and 5 eV, but rises to 42 μm² per μm³ by 5 eV. The sphere's plasmon needs ε₁ near −3.5 and a small ε₂.", "From 2.50 eV to 2.78 eV, ε₁ is negative for one polarisation and positive for another, and that is the widest of several such stretches. But to count as hyperbolic it has to be larger in size than ε₂ in both, and no such range is 0.05 eV wide. Within that stretch it comes nearest at 2.62 eV, where ε is −3.0 + 21i at 13° from c and 3.3 + 21i at 15° from a.", "The remaining notes are on the crystal's structure and ground state.", "The crystal lies 12 meV per atom above another structure of this formula, one from Alexandria in space group P6_3/mmc."]}, "run_times": {"this_property": ["r²SCAN single point with independent-particle optics (8 atoms, 640 k-points, 320-point k-mesh for the optics, 95 bands, k·p interpolation between the k-points): 89 s on 4 vCPUs (AMD EPYC)."]}}